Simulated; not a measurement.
{"fragment": "cyclo[CH(SiI)CHCHCHCH]", "formula": "SiC5H5I", "face": "PtSi(011)", "about": "Part of a network of reactions for the thermal atomic layer deposition of PtSi on itself. The slab was cut from the crystal at rev-vdW-DF2's lattice (a = 5.657, b = 3.626, c = 5.967 Å), and is 8.2 Å thick, with its lowest 50% of atoms held and Si outermost. In rev-vdW-DF2 it had the lowest surface energy of 37 endings of 9 low-index faces that aren't polar, each in its smallest cell, at chemical potentials midway between those of the film's equilibria with its two neighbouring solids. In rev-vdW-DF2's tests of this slab with Cl, CO and an adatom, a finer k-mesh than the energies' moved an energy of adsorption by up to 0.02 eV (1.4%), and more held layers by 0.11 eV (9.7%), where the percentages are of those energies' mean size.", "method": "Plane-wave PAW DFT. rev-vdW-DF2 made the structures and vibrations, from starts that learned potentials proposed, and r²SCAN+rVV10, optB88-vdW and RPBE are single points on those structures. optB88-vdW is close kin to rev-vdW-DF2, so their agreement shows little, and RPBE has no dispersion, so it binds large fragments too weakly. A star marks what is adsorbed. Each fragment is alone in its cell on a clean face, where a film that grows is crowded and rough. Energies are electronic, with no zero-point energy unless they say so. The slab is Pt48Si48, with its lowest 48 atoms held, in a cell of 1.58 nm² by 25 Å, with a dipole correction. Its k-mesh is 2×2 shifted for structures and 2×2 shifted for energies, which are extrapolated from a Gaussian smearing of 0.2 eV. Each energy had a search for lower electronic states. rev-vdW-DF2's also tested for a magnet, and the other methods have spin only where it found one. Free molecules and solids were relaxed in rev-vdW-DF2 too, in cells and meshes of their own, and each method has one cutoff for them and the slab. Atoms count as bonded within 1.22 times the sum of their covalent radii plus 0.1 Å, and hollows of different stacking aren't told apart. Wavenumbers are with the slab held still, so by the reduced mass the stretch of a bond to one of its atoms is too low, by up to about half where that atom is much the lighter.", "search": "The learned potential PET-MAD relaxed 112 starts, which were made by docking it at random sites. It then tried 96 changes to the lowest. Another learned potential relaxed 144 more starts. DFT relaxed 4 of the proposed structures.", "known_errors": ["Against 9 binding energies of H, O and small molecules on Ru, Rh and Ir, derived from measurements, the mean absolute error was 0.33 eV (29% of the mean size) in rev-vdW-DF2, 0.49 (43%) in r²SCAN+rVV10, 0.33 (29%) in optB88-vdW and 0.29 (25%) in RPBE. In rev-vdW-DF2, all of them were too strong. RPBE's error is mostly that of NH₃ and two alkanes, which it binds too weakly or not at all. In rev-vdW-DF2, 7 differences between them of over 0.2 eV (0.61 on average) were 25% off, and 100% had the right sign. So rev-vdW-DF2 missed our pass mark (0.2 eV and 25%, with differences under 50% off and 85% right in sign). Trends between faces are barely tested. No measured case had a halogen, a precursor or a large ligand, or was on Mo or a compound.", "A random 75 early fragments were searched again, about three times as hard and from another seed. In rev-vdW-DF2 that found a state over 0.1 eV lower (3% of a mean formation energy) in 6 of them, by at most 0.8 eV. The larger ones among them had had about 50 to 65 starts on PET-MAD, where later ones have 112."], "first_starts_that_became_something_else_on_PET-MAD": {"[I][Si]1[CH]2[CH][CH][CH][CH]21*": 13, "cyclo[CH(Si)CHCHCHCH]* + I*": 12, "(Cp)* + I* + Si*": 2, "[CH]1[CH]2[CH]3[CH]4[CH]1[Si]234* + I*": 1, "others": 4}, "formation_energy_eV": {"reaction": "HI(g) + SiH4(g) + 5 CH4(g) → cyclo[CH(SiI)CHCHCHCH]* + 10 H2(g)", "rev-vdW-DF2": 3.14, "r²SCAN+rVV10": 3.6, "optB88-vdW": 3.13, "RPBE": 5.28, "range": "2.15 eV, 57% of their mean size (0.47 eV without RPBE)", "signs": "agree"}, "in_rev-vdW-DF2": {"bonded": "Si to 1 Pt and 1 Si; C to 1 Si (×2)", "bonds_to_the_slab_Å": {"Si2–Pt(s)": [2.46], "Si2–Si(s)": [2.46], "C9–Si(s)": [1.95], "C11–Si(s)": [1.96]}, "own_bonds_Å": {"I1–Si2": 2.53, "Si2–C3": 1.99, "C3–C5": 1.49, "C5–C7": 1.34, "C7–C9": 1.49, "C3–C11": 1.55, "C9–C11": 1.57}, "bader_charge_e": -0.79, "bader_charges_e": {"I1": -0.48, "Si2": 1.27, "C3": -0.54, "C5": -0.04, "C7": -0.04, "C9": -0.57, "C11": -0.57}, "work_function_eV": {"clean": 5.07, "with_it": 4.75}, "d_band_centre_of_the_bonded_atoms_when_clean_eV": -3.52, "largest_move_of_a_slab_atom_Å": 0.74, "poses_and_their_eV_above_it_on_the_structures_mesh": [["Si to 1 Pt and 1 Si; C to 1 Si (×2)", 0.0], ["I to 1 Si; Si to 2 Pt and 1 Si; C to 1 Si (×2)", 0.2]], "structure_Å": "I1 0.00 0.00 2.78; Si2 -0.48 -1.85 1.12; C3 -0.55 -3.47 2.26; H4 -0.27 -3.03 3.23; C5 -1.91 -4.08 2.29; H6 -2.80 -3.50 2.52; C7 -1.90 -5.39 2.01; H8 -2.78 -6.03 1.96; C9 -0.53 -5.91 1.72; H10 -0.24 -6.74 2.40; C11 0.40 -4.65 1.90; H12 1.12 -4.83 2.71; Pt(s) 1.21 -2.08 -0.65; Si(s) -2.60 -1.25 0.01; Si(s) -0.41 -6.66 -0.07; Si(s) 1.40 -4.33 0.25"}, "doubts": ["Some of these results are doubtful; see the notes after them."], "notes_on_the_results": {"doubts": ["In DFT 1 of its 4 starts didn't stay whole, and the lowest of those became cyclo[CH(Si)CHCHCHCH]* + I*, so this minimum may be a high and short-lived one, whose energy is no guide to how strongly the face binds it."]}, "run_times": ["a search for a fragment's poses with the learned potential PET-MAD (108 atoms): 1,173 s on 16 vCPUs (Intel Xeon).", "relaxations with a learned potential, and not DFT (108 atoms): 33 s on one shared H100.", "rev-vdW-DF2 relaxation of a slab, 5 runs (96 to 108 atoms): 43 to 392 s each on 16 vCPUs (AMD EPYC, Intel Xeon).", "rev-vdW-DF2 single point on a slab, with a search for lower electronic states, 3 runs (96 to 108 atoms): 25 to 295 s each on 16 vCPUs (AMD EPYC).", "r²SCAN+rVV10 single point on a slab, with a search for lower electronic states, 2 runs (96 to 108 atoms): 137 to 213 s each on 16 vCPUs (AMD EPYC).", "optB88-vdW single point on a slab, with a search for lower electronic states, 2 runs (96 to 108 atoms): 42 to 157 s each on 16 vCPUs (AMD EPYC, Intel Xeon).", "RPBE single point on a slab, with a search for lower electronic states, 2 runs (96 to 108 atoms): 25 to 48 s each on 16 vCPUs (AMD EPYC).", "rev-vdW-DF2 force constants of an adsorbate by finite differences in the DFT code, 2 runs (108 atoms): 894 to 2,004 s each on 16 vCPUs (AMD EPYC, Intel Xeon)."]}